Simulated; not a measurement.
{"formula": "PdPtGe2", "space_group": "Pmn2_1", "property": "orbital make-up of the electronic states", "method": {"name": "r²SCAN, with Löwdin's projections of the states", "program": "our DFT code", "known_error": "In our tests on 61 crystals, our DFT code and VASP agreed within 0.05 eV on a centre and 1 point on a share nine times in ten, but another choice of orbitals often changes a share by 10 to 60% of itself, and typically moves a centre by 0.1 eV, or by 0.3 for an early metal's d and 0.7 for a metal's p."}, "notes": ["Our DFT code projects the states on free atoms' orbitals, made orthogonal by Löwdin's method, and our own script averages over energy, so counts and shares are approximate.", "A shell's centre is the mean energy of the middle 80% of its filled states, over all its element's atoms, and its marks are the means around their 10% and 90% points. Its count includes its share of the bonds, so a formally empty shell has one too.", "Energies are from the Fermi level, and states are counted down to −12 eV, or −17 for Ge 4s and Ge 4p. A shell may have gaps between its marks, so its centre is a mean and needn't be a level. Weight in a distant band can pull a mark far out, and the centre too.", "Densities of states are of both spins, and are converged to about 5%, except beside narrow peaks and in dips. Those at the Fermi level are averaged over about 0.1 eV, so beside a steep edge they take in its tail.", "The rest of the states lies in shells that aren't named, such as most elements' outer s, or in no orbital, as between the atoms. Most metals' empty p shells aren't projected on, so their neighbours' counts and shares take in part of that weight.", "These states are calculated without spin–orbit coupling, which would split Pt 5d."], "values": {"filled_shells": {"Pd 4d": {"electrons_per_atom": 9.2, "centre_eV": -4.06, "lower_mark_eV": -6.1, "upper_mark_eV": -2.3}, "Pt 5d": {"electrons_per_atom": 8.9, "centre_eV": -4.28, "lower_mark_eV": -6.5, "upper_mark_eV": -2.2}, "Ge 4s": {"electrons_per_atom": 1.5, "centre_eV": -9.19, "lower_mark_eV": -11.6, "upper_mark_eV": -2.6}, "Ge 4p": {"electrons_per_atom": 2.6, "centre_eV": -4.33, "lower_mark_eV": -7.9, "upper_mark_eV": -1.1}}, "states_at_the_fermi_level_per_eV_per_atom": 0.26, "mean_states_per_eV_per_atom_in_ranges_from_the_fermi_level": {"−1.5 to 0 eV": 0.3, "−0.3 to 0 eV": 0.24, "0 to 0.3 eV": 0.31, "0 to 1.5 eV": 0.35}, "shares_at_the_fermi_level_percent": {"Ge 4p": 40, "Pt 5d": 19, "Pd 4d": 18, "Ge 4s": 16, "the rest": 6}, "states_at_the_fermi_level_per_eV_per_atom_of_its_element": {"Pd 4d": 0.19, "Pt 5d": 0.2, "Ge 4s": 0.081, "Ge 4p": 0.21}}, "structure": {"cell": {"a": 3.649, "b": 5.764, "c": 6.196}, "sites": [["Pd", "2a", 0, 0.2481, 0], ["Pt", "2a", 0, 0.7503, 0.1137], ["Ge", "2a", 0, 0.0652, 0.3898], ["Ge", "2a", 0, 0.5587, 0.7231]], "relaxed_in": "r²SCAN", "starting_structure": "a calculated one from the Open Quantum Materials Database"}, "ground_state": {"method": "r²SCAN", "program": "our DFT code", "energy_above_hull_meV_per_atom": 0, "magnetic_order": "none"}, "notes_on_the_results": {"notes": ["Within 1.5 eV of the Fermi level the density of states, per eV and atom and averaged over about 0.1 eV, is highest (0.43) at the lower end of that range. Within 1.5 eV of the Fermi level it is lowest (0.24) at −0.20 eV."]}, "run_times": {"this_property": ["Our DFT code, r²SCAN single point with density of states (8 atoms, 360 k-points, 2,376-point k-mesh for the density of states): 43 s on 16 vCPUs (AMD EPYC)."]}}